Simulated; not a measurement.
{"formula": "CsPtTeO6", "space_group": "P312", "property": "magnetic moments under pressure", "method": {"name": "r²SCAN, from cells of slightly less and more volume with the shape and atoms relaxed, at 0 K", "program": "dft", "known_error": "In our tests of r²SCAN on three strongly magnetic metals, the net moment's fall with pressure was within 12% of the measured one in two of them, but three times too small in YFe₂, and in 29 crystals whose d ln m/d ln V was 1 or more, another meta-GGA found no magnetic order in half, and typically differed by a factor of two in the rest."}, "notes": ["The remaining notes are on the crystal's structure and ground state.", "The ground state's two gaps alone don't show whether spin–orbit coupling has inverted the bands.", "Without a U, r²SCAN can turn an insulating oxide or halide with moments into a metal.", "r²SCAN can give a metal moments that are too large, or that the real one lacks, and can choose the wrong order."], "caution": "Some of these results are doubtful; see the notes after them.", "values": {"log_moment_slope_with_log_volume": 0.02, "hydrostatic_bulk_modulus_GPa": 45.7}, "structure": {"cell": {"a": 5.219, "c": 6.857}, "sites": [["Cs", "1a", 0, 0, 0], ["Pt", "1d", "1/3", "2/3", 0.5], ["Te", "1f", "2/3", "1/3", 0.5], ["O", "6l", 0.3793, 0.0047, 0.6589]], "relaxed_in": "r²SCAN", "starting_structure": "a calculated one from the Alexandria database"}, "ground_state": {"method": "r²SCAN", "program": "dft", "energy_above_hull_meV_per_atom": 49, "magnetic_order": "ferromagnetic", "kind_of_order_is_decided_in_this_method": false}, "notes_on_the_results": {"notes": ["With 2% less and more volume (steps of 0.02 in ln V), and the shape and atoms relaxed, in the same magnetic order, the pressure changes by +0.97 and −0.86 GPa, which is a bulk modulus of 45.7 GPa. Each 1% of volume changes a by 0.14% and c by 0.72%.", "The integral of the spin density's size, which is 0.12 μB per atom, changes by −0.05% when squeezed and by +0.05% when stretched, so d ln m/d ln V is 0.02. The net moment doesn't change.", "Spin–orbit coupling may invert the bands, and these values, which leave it out, could then be far off.", "The remaining notes are on the crystal's structure and ground state.", "The magnetic order is undecided, since the lowest states are too close to rank with confidence.", "A distortion to a lower symmetry strains the crystal by up to 1.8% and shifts atoms by up to 0.04 Å, which is averaged out in the structure that is given."]}, "run_times": {"this_property": ["r²SCAN relaxation in a fixed cell, 7 runs (9 atoms, 600 k-points, spin-polarised): from 52 s (2 steps) to 4.5 min (7 steps) on 16 vCPUs, summing to 12 min."]}}